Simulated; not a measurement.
{"formula": "Eu2NiPdGa4", "space_group": "Amm2", "property": "relaxed structure and formation energy", "method": {"name": "r²SCAN", "program": "dft", "known_error": "On alloys and other crystals with few anions or none in our tests, it missed measured formation enthalpies by 0.05 eV per atom and volumes by 1.5% on average. Its competing phases and elements may have used any of our builds. Put on one zero, their energies agreed within 0.13 meV per atom in nine of ten, but about one magnetic run in fifty ended in another state."}, "notes": ["A learned potential took the relaxation's first steps, and DFT finished it. No distortion of lower symmetry was looked for, except any that an order of spins or orbitals brings, so the crystal may be unstable against one.", "The hull is built from a list of measured and predicted phases of these elements, in the same method. Most of those were relaxed by a learned potential and then loosely by DFT, which in a few left the potential's cell as it was.", "In our tests the cohesive energies of 22 transition metals missed by 0.4 eV per atom on average, and a compound carries its elements' errors in proportion.", "The states at the Fermi level are averaged over about 0.1 eV.", "A label such as Eu1 counts that element's sites, in the structure's order.", "Our list of phases has no other structure of this formula, so none was compared.", "r²SCAN puts Eu's filled 4f levels too high, which narrows the gap of a compound of divalent Eu or closes it, and its volume can be 5% too small.", "r²SCAN can choose the wrong magnetic order in a metal."], "structure": {"cell": {"a": 7.105, "b": 4.103, "c": 10.828}, "sites": [["Eu", "2a", 0, 0, 0], ["Eu", "2b", 0.5, 0, 0.1077], ["Ni", "2a", 0, 0, 0.2696], ["Pd", "2b", 0.5, 0, 0.8339], ["Ga", "4c", 0.1822, 0, 0.7172], ["Ga", "4c", 0.292, 0, 0.3844]], "relaxed_in": "r²SCAN", "before_relaxation": {"source": "a calculated one from the Open Quantum Materials Database", "space_group": "Amm2", "cell": {"a": 7.198, "b": 4.215, "c": 10.091}, "sites": [["Eu", "2a", 0, 0, 0], ["Eu", "2b", 0.5, 0, 0.1265], ["Ni", "2a", 0, 0, 0.276], ["Pd", "2b", 0.5, 0, 0.8462], ["Ga", "4c", 0.1845, 0, 0.7138], ["Ga", "4c", 0.2932, 0, 0.4058]]}}, "values": {"formation_energy_eV_per_atom": -0.625, "energy_above_hull_meV_per_atom": 34, "cohesive_energy_eV_per_atom": 3.68, "band_gap_eV": 0.0, "states_at_fermi_level_per_eV_per_atom": 0.68, "unenhanced_sommerfeld_coefficient_mJ_per_K2_per_mol_of_atoms": 1.6, "density_g_per_cm3": 7.87, "volume_Å3_per_atom": 19.73, "magnetic_order": "ferromagnetic", "kind_of_order_is_decided_in_this_method": true, "net_moment_μB_per_formula_unit": 14.16, "dimensions_of_bonding": 3, "is_polar": true, "nearest_neighbours_Å": {"Ni–Ga": 2.42, "Pd–Ga": 2.59, "Eu–Ni": 2.92, "Eu–Pd": 2.96}, "neighbours": {"Eu1": "3 Ni (1 at 2.92 and 2 at 3.23 Å), 10 Ga (4 at 3.17, 2 at 3.32 and 4 at 3.38 Å) and 2 Eu at 3.74 Å", "Eu2": "3 Pd (1 at 2.96 and 2 at 3.20 Å), 10 Ga (4 at 3.27, 2 at 3.34 and 4 at 3.50 Å) and 2 Eu at 3.74 Å", "Ni": "6 Ga (2 at 2.42 and 4 at 2.49 Å) and 3 Eu (1 at 2.92 and 2 at 3.23 Å)", "Pd": "6 Ga at 2.59 Å and 3 Eu (1 at 2.96 and 2 at 3.20 Å)", "Ga1": "2 Ni at 2.49 Å, 1 Pd at 2.59 Å, 3 Ga (1 at 2.59 and 2 at 2.85 Å) and 5 Eu (2 at 3.27, 1 at 3.32 and 2 at 3.38 Å)", "Ga2": "1 Ni at 2.42 Å, 2 Pd at 2.59 Å, 3 Ga (2 at 2.85 and 1 at 2.96 Å) and 5 Eu (2 at 3.17, 1 at 3.34 and 2 at 3.50 Å)"}, "lowest_mixture_of_other_formulas": [{"formula": "EuNi2Ga3", "space_group": "Cmcm", "share_of_atoms": 0.375, "formation_energy_eV_per_atom": -0.553, "structure_is_from": "the Materials Project"}, {"formula": "EuPdGa", "space_group": "Pnma", "share_of_atoms": 0.281, "formation_energy_eV_per_atom": -0.781, "structure_is_by_analogy": true}, {"formula": "EuGa2", "space_group": "P6/mmm", "share_of_atoms": 0.188, "formation_energy_eV_per_atom": -0.638, "structure_is_from": "the Materials Project"}, {"formula": "EuPdGa3", "space_group": "Cmcm", "share_of_atoms": 0.156, "formation_energy_eV_per_atom": -0.717, "structure_is_from": "the Materials Project"}], "energy_above_that_mixture_meV_per_atom": 34}, "notes_on_the_results": {"notes": ["The formation energy is relative to distorted bcc Eu (antiferromagnetic in r²SCAN), ferromagnetic fcc Ni, fcc Pd (ferromagnetic in r²SCAN, unlike the real metal; the moments lower that metal by about 10 meV per Pd atom) and α-Ga."]}, "run_times": {"relaxation_and_ground_state": ["The learned potential PET-OMat, first guess at the structure, which DFT may not use (8 atoms): 7 s on 4 vCPUs (Intel Xeon).", "r²SCAN single point, 10 runs (8 atoms, spin-polarised): from 20 s (72 k-points) to 59 s (384 k-points, light settings) on 4 vCPUs (Intel Xeon), summing to 7.7 min.", "r²SCAN single point, 17 runs (spin-polarised): from 16 s (16 atoms, 160 k-points, light settings) to 3.7 min (32 atoms, 90 k-points, light settings) on 16 vCPUs, summing to 20 min.", "r²SCAN relaxation, 3 runs (8 atoms, spin-polarised): from 27 s (240 k-points, 6 steps) to 2.7 min (640 k-points, 5 steps) on 16 vCPUs, summing to 3.6 min.", "r²SCAN single point with band energies (8 atoms, 640 k-points, bands at 244 k-points, spin-polarised): 44 s on 16 vCPUs (Intel Xeon).", "Together these used 7.1 vCPU-hours."]}}